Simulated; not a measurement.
{"formula": "ThZr2Sn", "space_group": "Cmcm", "property": "plasma frequency and Fermi velocity", "method": {"name": "r²SCAN", "program": "The DFT code and BoltzTraP2 26.3.1", "known_error": "In our tests on 28 metals, its plasma frequencies missed the measured ones by 13% in the median and were mostly too high, most of all in the magnets Fe and FeSn, at 1.7 and 2.6 times the measured."}, "notes": ["BoltzTraP2 interpolated the bands from 417 irreducible k-points. The sums over the Fermi surface are at 300 K, without spin–orbit coupling. The plasma frequency is Drude's, unscreened. All electrons are taken to have one mean free path λ, which isn't calculated. Correlations that make electrons heavier are left out."], "structure": {"cell": {"a": 4.411, "b": 22.021, "c": 4.419}, "sites": [["Th", "4c", 0, 0.1952, 0.25], ["Zr", "4c", 0, 0.5511, 0.25], ["Zr", "4c", 0, 0.9485, 0.25], ["Sn", "4c", 0, 0.3465, 0.25]], "relaxed_in": "r²SCAN", "starting_structure": "a calculated one from the Alexandria database"}, "values": {"plasma_frequency_eV": 2.42, "rms_fermi_velocity_1e5_m_per_s": 2.86, "resistivity_times_mean_free_path_1e-16_ohm_m2": 26.6, "lowest_plasma_frequency_eV": 1.81, "highest_plasma_frequency_eV": 2.87, "resistivity_times_mean_free_path_along_best_axis_1e-16_ohm_m2": 18.5, "resistivity_times_mean_free_path_along_worst_axis_1e-16_ohm_m2": 50.2}, "ground_state": {"method": "r²SCAN", "program": "dft", "energy_above_hull_meV_per_atom": 0, "magnetic_order": "none"}, "notes_on_the_results": {"notes": ["The plasma frequency is 2.87 eV along c, 2.47 along a and 1.81 along b, with a root mean square of 2.42. On their own k-mesh, these sums have 0.74 states per eV and atom at the Fermi level.", "The resistivity times λ is 18.5 × 10⁻¹⁶ Ω m² along c, 25.7 along a and 50.2 along b, with a harmonic mean of 26.6."]}, "run_times": {"this_property": ["r²SCAN single point with band energies (8 atoms, 243 k-points, bands at 85 k-points): 26 s on 4 vCPUs (Intel Xeon).", "r²SCAN single point with band energies, 4 runs (8 atoms, 243 k-points): from 9 s (bands at 320 k-points) to 33 s (bands at 417 k-points) on 16 vCPUs, summing to 73 s.", "BoltzTraP2, band interpolation and Boltzmann transport, 3 runs (8 atoms, 7 bands): from 3 s (176 irreducible k-points) to 4 s (85 irreducible k-points) on 4 vCPUs (Intel Xeon), summing to 10 s.", "Together these used 22 vCPU-minutes."]}}